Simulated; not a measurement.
{"formula": "Ru2Rh", "space_group": "Cm", "property": "optical response and colour of a metal", "method": {"name": "r²SCAN", "program": "dft", "known_error": "In our tests on 21 metals, its reflectance near 633 nm missed the measured one by 4 percentage points in the median, but by 19 to 28 in copper, TiN and AuAl₂, and in an earlier test by 38 in VN."}, "notes": ["The spectrum is that of independent particles, without local fields or spin–orbit coupling. The free electrons' damping isn't calculated, but taken as 0.1 eV. The transitions between bands are smeared by 0.1 eV, and their lifetimes, which would smooth peaks and dips, are left out.", "A reflectance is a flat surface's at normal incidence, and the colour is that of its mirror reflection in daylight. They and ε are means over polarisations. The film is free-standing and has that mean ε, and the sunlight is AM1.5G. The sphere is far smaller than the wavelength, and a value for a range is a mean over photon energy. The dip is the lowest clear local minimum from 390 to 750 nm, and its place is only rough.", "The lowest plasmon is taken as the first energy at which ε₁ rises through zero with an ε₂ under 2, or under 5 if that zero is sharp. The strongest peak of energy loss can lie far higher. Over 8 eV ε₁ often grazes zero, so the plasmon can be many eV wide, and another zero could have counted. Its energy hasn't been tested against measurement."], "caution": "The crystal's structure or ground state is in some doubt; see the notes after the results.", "values": {"unscreened_plasma_energy_of_free_electrons_eV": 7.06, "least_unscreened_plasma_energy_over_polarisations_eV": 6.52, "polarisation_of_plasmon_and_onset": "in the direction in which the crystal conducts best", "lowest_plasmon_eV": 10.3, "interband_onset_eV": null, "reflectance_percent": {"450 nm": 73, "550 nm": 73, "633 nm": 71, "650 nm": 71}, "permittivity_at_633_nm": {"ε1": -9.0, "ε2": 51}, "dip_in_reflectance": {"wavelength_nm": 700, "reflectance_percent": 71}, "interband_ε2": {"0.5 eV": 153, "0.75 eV": 94, "1 eV": 64, "1.25 eV": 54, "1.5 eV": 52, "2 eV": 51, "3 eV": 31, "5 eV": 7.1}, "plasmonic_quality_−ε1/ε2_at_633_nm": 0.17, "colour_CIELAB": {"L*": 88, "a*": -1, "b*": -1, "C*": 1}, "sunlight_absorbed_by_an_opaque_piece_percent": 25, "daylight_through_a_10_nm_film_percent": 6, "width_of_hyperbolic_range_eV": 0.0, "absorption_of_a_small_sphere_in_water_um2_per_um3": {"400 to 700 nm": 5.7, "700 to 1350 nm": 2.3}, "mean_interband_ε2_from_800_to_2500_nm": 75}, "structure": {"cell": {"a": 9.767, "b": 2.702, "c": 6.347, "beta": 103.79}, "sites": [["Ru", "2a", 0, 0, 0], ["Ru", "2a", 0.0557, 0, 0.6129], ["Ru", "2a", 0.3346, 0, 0.6666], ["Ru", "2a", 0.6651, 0, 0.3363], ["Rh", "2a", 0.39, 0, 0.2812], ["Rh", "2a", 0.7208, 0, 0.9421]], "relaxed_in": "r²SCAN", "starting_structure": "a calculated one from the Alexandria database"}, "ground_state": {"method": "r²SCAN", "program": "dft", "energy_above_hull_meV_per_atom": 20, "magnetic_order": "none"}, "notes_on_the_results": {"notes": ["The free electrons' plasma energy is 7.06 eV (7.7 along b, 6.9 at 27° from a and 6.5 at 41° from c). The plasmon is given for light polarised in the direction in which the crystal conducts best. That polarisation's ε₁ first rises through zero at 1.51 eV, but with an ε₂ of 52 that is too damped to count as a plasmon. The lowest zero that is sharp, or has little loss, is the plasmon at 10.30 eV.", "For light polarised in the direction in which the crystal conducts best, the ε₂ of the transitions between bands is already over 1 at 0.3 eV, the lowest energy that is looked at, so no onset is given. A clear window, in which it stays under 1 just above the plasmon, is looked for only where the plasmon lies under 5 eV.", "At 633 nm, depending on the polarisation, the reflectance runs from 69 to 76%, a contrast of 7 points.", "The absorption of a small sphere of it in water has no strong, clear peak between 0.5 and 5 eV, but rises to 35 μm² per μm³ by 5 eV. The sphere's plasmon needs ε₁ near −3.5 and a small ε₂.", "From 1.46 eV to 1.95 eV, ε₁ is negative for one polarisation and positive for another. But to count as hyperbolic it has to be larger in size than ε₂ in both, and no such range is 0.05 eV wide. Within that stretch it comes nearest at 1.72 eV, where ε is −31 + 48i at 28° from a and 2.0 + 54i along b.", "The remaining notes are on the crystal's structure and ground state.", "The crystal lies 20 meV per atom above another structure of this formula, one from Alexandria in space group Cmcm."]}, "run_times": {"this_property": ["r²SCAN single point with independent-particle optics (6 atoms, 768 k-points, 384-point k-mesh for the optics, 108 bands, k·p interpolation between the k-points): 3.9 min on 4 vCPUs (Intel Xeon)."]}}